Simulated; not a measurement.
{"formula": "Pd3SnTe", "space_group": "Pmmn", "property": "Mössbauer parameters", "of": {"nucleus": "119Sn"}, "method": {"name": "r²SCAN+rVV10", "program": "dft", "known_error": "In our tests its isomer shifts missed 27 measured ones by 0.12 mm/s on average, and its splittings were typically a quarter off, and too large for tin(II)."}, "notes": ["The parameters are for atoms at rest. Velocities are for the γ ray of 23.87 keV. The splitting has the sign of eQVzz, for the excited level's tabulated quadrupole moment Q of −132 mb (Stone, IAEA, INDC(NDS)-0833, 2021).", "The isomer shift is against CaSnO₃ or SnO₂, from the density at the nucleus by a straight line that is fitted to the measured shifts of 27 sites. How well it ranks similar crystals hasn't been tested.", "Spin–orbit coupling is left out, which can move the gradients at and beside Sn and Te. In our tests it moved some heavy elements' by next to nothing, and Bi's in Bi₂Se₃ by over half."], "values": {"sites": {"Sn": {"isomer_shift_mm_per_s": 1.7, "quadrupole_splitting_mm_per_s": 0.59, "Vzz_1e21_V_per_m2": -6.96, "asymmetry": 0.32, "Vzz_axis": "along c (towards a neighbouring Pd)"}}}, "structure": {"origin_choice": 2, "cell": {"a": 3.399, "b": 3.56, "c": 15.604}, "sites": [["Pd", "2a", 0.25, 0.25, 0.0476], ["Pd", "2a", 0.25, 0.25, 0.2252], ["Pd", "2a", 0.25, 0.25, 0.6792], ["Sn", "2a", 0.25, 0.25, 0.8673], ["Te", "2a", 0.25, 0.25, 0.3953]], "relaxed_in": "r²SCAN+rVV10", "starting_structure": "a calculated one from the Alexandria database"}, "ground_state": {"method": "r²SCAN+rVV10", "program": "dft", "energy_above_hull_meV_per_atom": 76, "magnetic_order": "none"}, "notes_on_the_results": {"notes": ["By Löwdin's projections, Sn's valence shell holds 1.40 s and 2.63 p electrons, of which the p orbital along the axis of Vzz holds 0.96 electrons, and the two across it 0.84 each on average. These counts move charge from anions to cations, so they compare only between sites with like neighbours, and to about 0.03 electron. In our tests an imbalance of under 0.2 electron followed the gradient poorly. In a few test crystals an s electron was worth about +3.6 mm/s of shift, and a p electron −0.4.", "The remaining notes are on the crystal's structure and ground state.", "The crystal's relaxation began in space group P2_1/m with 10 atoms in the primitive cell, and ended within 0.03 Å of the higher symmetry of space group Pmmn."]}, "run_times": {"this_property": ["r²SCAN+rVV10 single point with electric field gradients, 2 runs (10 atoms): 27 s (936 k-points) and 91 s (2,160 k-points) on 16 vCPUs (Intel Xeon).", "r²SCAN+rVV10 single point (10 atoms, 448 k-points): 42 s on 16 vCPUs (Intel Xeon).", "Together these used 43 vCPU-minutes."]}}